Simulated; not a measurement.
{"material": "amorphous DyInO₃ on Si", "family": "amorphous insulators on silicon, germanium and other cubic channels", "design": {"channel": "Si", "host": "In", "guest": "Dy", "share": 0.5, "nitrogen": 0}, "what": "one cell of amorphous DyInO₃", "formula": "Dy21In21O63", "method": "Quenched from the melt with the learned potential PET-MAD, which also gave the vibrations, and relaxed with its cell in r²SCAN (our DFT code). The gap with vibrations is from one snapshot, so its difference from the gap at rest is noisy. A gap is at Γ. It passes over one filled level for every 20 anions, and up to as many empty ones that are spread over fewer than ten atoms. The optical permittivity is from r²SCAN in VASP.", "check_against_measurements": {"summary": "This method failed its check, against internal photoemission from one group on 12 channels and photoemission from seven groups on silicon. Between channels, a change in the insulator's conduction edge over the channel's valence edge was 0.68 eV off (root mean square), where 0.5 was allowed and predicting no change gives 0.70. A change of insulator was 0.69 eV off for electrons, against 0.64, and 0.87 for holes, against 0.92. Without silica, both were about twice as far off as predicting no change. Against internal photoemission, the conduction edges of insulators other than silica lay 0.5 eV too low on silicon, on average, and 0.5 eV too high on germanium. Barriers for holes were 0.7 eV too high on average, and Al₂O₃'s and HfO₂'s on silicon 0.9 to 2.3 eV too high. Nine of the alloy channels weren't compared, SiGe among them. The channel's gap, which the barrier for electrons subtracts, is unchecked, as are the density, the permittivity and the bonds.", "properties": {}}, "known_limit": "Where our DFT code holds a lanthanide's 4f shell in the core, it uses pslibrary's PAW files with an added f projector. That projector was set by agreement with VASP, so a repeat in VASP isn't wholly independent.", "caveats": ["The learned potential treated Dy as Y. DFT has Dy with its 4f shell in the core, so the edges leave out any 4f levels.", "By our own rule, a cell is partly crystallised if its cations' strongest Bragg peak is over half a perfect crystal's. Glassy ones have 0.15 to 0.4 of it, and some lie between.", "The hybrid's gaps of these glasses can miss those of real films by about 2 eV either way. Silica's is 9.9 eV against a measured 8.9 (Afanas'ev and Stesmans, 2000)."], "quench_ps": 13.8, "partly_crystallised": false, "density_g_cm3": 7.507, "optical_permittivity_zz": 4.028, "gap_ev": {"r2scan": 2.4, "hse06": 3.363, "dielectric_dependent_pbe0": 4.076, "dielectric_dependent_pbe0_with_vibrations": 3.946}, "cations": {"Dy": {"anions_around": 6.524, "median_bond_angstrom": 2.285}, "In": {"anions_around": 5.19, "median_bond_angstrom": 2.143}}, "largest_force_left_ev_angstrom": 0.029, "structure_from_learned_potential": {"lattice_angstrom": [[11.507, 0.0, 0.0], [0.0, 11.507, 0.0], [0.0, 0.0, 11.507]], "sites_fractional": [["O", 0.2983, 0.3529, 0.8832], ["Dy", 0.2154, 0.6385, 0.538], ["In", 0.9917, 0.8094, 0.2245], ["In", 0.8698, 0.3022, 0.5936], ["Dy", 0.7503, 0.8021, 0.4712], ["Dy", 0.3962, 0.1832, 0.8285], ["O", 0.7037, 0.7217, 0.0932], ["O", 0.4617, 0.9678, 0.2447], ["O", 0.4448, 0.4935, 0.7473], ["O", 0.9329, 0.6941, 0.0716], ["O", 0.2663, 0.1341, 0.9746], ["O", 0.0301, 0.5763, 0.6144], ["In", 0.3436, 0.3584, 0.293], ["In", 0.8956, 0.0889, 0.1091], ["O", 0.0386, 0.1939, 0.4091], ["In", 0.0072, 0.8823, 0.7026], ["Dy", 0.6087, 0.1254, 0.5836], ["In", 0.6052, 0.6799, 0.9481], ["Dy", 0.9668, 0.3103, 0.2815], ["Dy", 0.3631, 0.5236, 0.9247], ["O", 0.6156, 0.0664, 0.7617], ["O", 0.396, 0.5083, 0.3944], ["O", 0.9577, 0.4953, 0.244], ["O", 0.564, 0.2683, 0.913], ["O", 0.5834, 0.7298, 0.3704], ["Dy", 0.6143, 0.8494, 0.2092], ["In", 0.1448, 0.0836, 0.2777], ["O", 0.233, 0.9725, 0.161], ["O", 0.4569, 0.7206, 0.8493], ["In", 0.0818, 0.1528, 0.7691], ["O", 0.8877, 0.8874, 0.5669], ["O", 0.3185, 0.1836, 0.2282], ["In", 0.9407, 0.0401, 0.476], ["O", 0.2526, 0.1682, 0.6927], ["O", 0.9376, 0.7602, 0.8234], ["In", 0.498, 0.5847, 0.2657], ["O", 0.5759, 0.1807, 0.1298], ["Dy", 0.608, 0.405, 0.7867], ["In", 0.4633, 0.8137, 0.4884], ["O", 0.8282, 0.1902, 0.2441], ["O", 0.8698, 0.7151, 0.3251], ["O", 0.2318, 0.4339, 0.5901], ["O", 0.1879, 0.5094, 0.0407], ["In", 0.7032, 0.4982, 0.4461], ["Dy", 0.1799, 0.2434, 0.5294], ["O", 0.5968, 0.4871, 0.5821], ["O", 0.6635, 0.504, 0.2747], ["O", 0.1462, 0.7264, 0.1693], ["O", 0.7016, 0.9481, 0.3562], ["Dy", 0.4197, 0.407, 0.5693], ["In", 0.2871, 0.7691, 0.7788], ["O", 0.4747, 0.0253, 0.9486], ["O", 0.44, 0.4319, 0.1581], ["O", 0.0351, 0.2935, 0.6572], ["In", 0.1319, 0.5482, 0.213], ["Dy", 0.8818, 0.3477, 0.9147], ["O", 0.3838, 0.7011, 0.6168], ["Dy", 0.0832, 0.6566, 0.9561], ["In", 0.411, 0.0992, 0.3807], ["O", 0.1672, 0.3715, 0.2446], ["O", 0.0708, 0.045, 0.6107], ["O", 0.3513, 0.269, 0.4513], ["Dy", 0.5294, 0.9049, 0.782], ["O", 0.7344, 0.9813, 0.1066], ["O", 0.9793, 0.513, 0.8606], ["O", 0.3408, 0.9455, 0.7551], ["O", 0.3073, 0.7817, 0.4064], ["O", 0.1205, 0.6095, 0.3822], ["O", 0.0548, 0.182, 0.1433], ["O", 0.218, 0.6005, 0.811], ["Dy", 0.6544, 0.0956, 0.9527], ["In", 0.9552, 0.5814, 0.4404], ["Dy", 0.8723, 0.6026, 0.7288], ["In", 0.5922, 0.3606, 0.0769], ["O", 0.5123, 0.2662, 0.6685], ["O", 0.572, 0.1812, 0.4005], ["O", 0.688, 0.6035, 0.7951], ["O", 0.064, 0.2867, 0.8956], ["O", 0.7696, 0.4181, 0.0521], ["O", 0.7992, 0.3791, 0.7408], ["O", 0.1988, 0.8063, 0.9333], ["O", 0.6042, 0.8047, 0.6151], ["O", 0.2401, 0.06, 0.4349], ["Dy", 0.8357, 0.8348, 0.9819], ["Dy", 0.1345, 0.4379, 0.7575], ["Dy", 0.8091, 0.5741, 0.1599], ["In", 0.5429, 0.6407, 0.685], ["O", 0.8335, 0.1685, 0.9584], ["O", 0.453, 0.9949, 0.5354], ["O", 0.8654, 0.4053, 0.4447], ["O", 0.8013, 0.624, 0.5376], ["O", 0.0058, 0.9657, 0.3208], ["O", 0.8026, 0.1459, 0.5452], ["Dy", 0.1893, 0.2991, 0.0407], ["Dy", 0.1514, 0.9739, 0.9872], ["O", 0.6693, 0.8526, 0.8969], ["O", 0.4586, 0.7207, 0.1534], ["Dy", 0.3088, 0.8134, 0.2254], ["In", 0.4011, 0.0782, 0.1034], ["In", 0.2555, 0.9831, 0.6004], ["In", 0.6727, 0.11, 0.2715], ["O", 0.5522, 0.5056, 0.9643], ["O", 0.0278, 0.0014, 0.8427], ["O", 0.9805, 0.9302, 0.0779], ["O", 0.1664, 0.814, 0.6381]]}, "structure_after_r2scan": {"lattice_angstrom": [[11.582, -0.123, 0.367], [-0.123, 11.421, -0.246], [0.367, -0.246, 11.441]], "sites_fractional": [["O", 0.3064, 0.3514, 0.8838], ["Dy", 0.218, 0.6287, 0.5336], ["In", 0.9909, 0.8155, 0.218], ["In", 0.8778, 0.3006, 0.5891], ["Dy", 0.7469, 0.8056, 0.47], ["Dy", 0.402, 0.1707, 0.8247], ["O", 0.7075, 0.7239, 0.0895], ["O", 0.4596, 0.9685, 0.2434], ["O", 0.4455, 0.4944, 0.7486], ["O", 0.9331, 0.6997, 0.0698], ["O", 0.2744, 0.1329, 0.9786], ["O", 0.0232, 0.6219, 0.6008], ["In", 0.3323, 0.3632, 0.3017], ["In", 0.9006, 0.1003, 0.0951], ["O", 0.0343, 0.2009, 0.4211], ["In", 0.0085, 0.8639, 0.6946], ["Dy", 0.6082, 0.1189, 0.5768], ["In", 0.6025, 0.6848, 0.9514], ["Dy", 0.9738, 0.3134, 0.2868], ["Dy", 0.363, 0.5334, 0.9248], ["O", 0.6085, 0.0696, 0.7581], ["O", 0.3868, 0.5124, 0.4083], ["O", 0.9529, 0.4933, 0.2303], ["O", 0.5665, 0.2654, 0.9107], ["O", 0.583, 0.7348, 0.3674], ["Dy", 0.6139, 0.8536, 0.2126], ["In", 0.148, 0.0843, 0.2809], ["O", 0.2367, 0.9686, 0.1585], ["O", 0.4563, 0.7209, 0.8541], ["In", 0.0646, 0.142, 0.7811], ["O", 0.8857, 0.8813, 0.5699], ["O", 0.3163, 0.1846, 0.2345], ["In", 0.9423, 0.036, 0.4858], ["O", 0.2435, 0.1667, 0.7039], ["O", 0.9358, 0.7504, 0.8244], ["In", 0.4953, 0.5877, 0.2755], ["O", 0.5771, 0.1845, 0.1286], ["Dy", 0.604, 0.4046, 0.7843], ["In", 0.46, 0.8138, 0.4919], ["O", 0.8298, 0.2069, 0.2334], ["O", 0.8693, 0.7184, 0.3223], ["O", 0.224, 0.427, 0.5982], ["O", 0.1801, 0.5087, 0.0272], ["In", 0.7097, 0.4895, 0.4402], ["Dy", 0.1742, 0.235, 0.5418], ["O", 0.5954, 0.4804, 0.5772], ["O", 0.6605, 0.5055, 0.2743], ["O", 0.1462, 0.7284, 0.1724], ["O", 0.6977, 0.9547, 0.3604], ["Dy", 0.4178, 0.4033, 0.574], ["In", 0.2922, 0.7688, 0.775], ["O", 0.4778, 0.02, 0.9507], ["O", 0.4372, 0.4353, 0.1674], ["O", 0.024, 0.289, 0.6812], ["In", 0.1277, 0.5493, 0.2034], ["Dy", 0.8819, 0.347, 0.9], ["O", 0.3874, 0.6943, 0.6168], ["Dy", 0.0793, 0.654, 0.9457], ["In", 0.4107, 0.1031, 0.3816], ["O", 0.1677, 0.3734, 0.2368], ["O", 0.0666, 0.0423, 0.6155], ["O", 0.3448, 0.2689, 0.4539], ["Dy", 0.5329, 0.9022, 0.7912], ["O", 0.735, 0.9926, 0.1096], ["O", 0.9853, 0.5066, 0.8482], ["O", 0.3479, 0.9517, 0.7588], ["O", 0.3119, 0.7702, 0.4057], ["O", 0.1253, 0.5891, 0.3796], ["O", 0.0619, 0.1752, 0.1468], ["O", 0.2222, 0.5965, 0.8056], ["Dy", 0.6566, 0.0953, 0.9502], ["In", 0.954, 0.6009, 0.4352], ["Dy", 0.8719, 0.5933, 0.7237], ["In", 0.5863, 0.3645, 0.0738], ["O", 0.5082, 0.2622, 0.6664], ["O", 0.5725, 0.1879, 0.4012], ["O", 0.6844, 0.6103, 0.7899], ["O", 0.0646, 0.2818, 0.9121], ["O", 0.7641, 0.4228, 0.0357], ["O", 0.7966, 0.3888, 0.7348], ["O", 0.2006, 0.8028, 0.9341], ["O", 0.6, 0.8098, 0.614], ["O", 0.2378, 0.0573, 0.4386], ["Dy", 0.8398, 0.8382, 0.98], ["Dy", 0.1533, 0.4178, 0.7802], ["Dy", 0.8076, 0.5739, 0.1547], ["In", 0.547, 0.6403, 0.6801], ["O", 0.8424, 0.161, 0.9389], ["O", 0.4475, 0.9974, 0.5304], ["O", 0.8726, 0.4075, 0.4469], ["O", 0.7917, 0.6268, 0.5337], ["O", 0.0134, 0.9634, 0.3288], ["O", 0.8015, 0.1436, 0.5467], ["Dy", 0.1938, 0.2966, 0.0437], ["Dy", 0.1565, 0.9739, 0.9877], ["O", 0.6721, 0.8643, 0.904], ["O", 0.4621, 0.7169, 0.1541], ["Dy", 0.3095, 0.8126, 0.2272], ["In", 0.4013, 0.078, 0.1062], ["In", 0.2583, 0.9864, 0.6069], ["In", 0.6766, 0.1167, 0.2653], ["O", 0.5466, 0.5073, 0.963], ["O", 0.0315, 0.9818, 0.8466], ["O", 0.9795, 0.9357, 0.0793], ["O", 0.1784, 0.8164, 0.6396]]}, "run_times": ["r²SCAN and HSE06 on the channel's crystal in our DFT code (8 atoms): 26 s on 16 vCPUs (Intel Xeon).", "melt, quench and vibrations of the glass with PET-MAD, 6 runs (105 atoms): 1,313 to 1,738 s each on 4 vCPUs (AMD EPYC, Intel Xeon).", "r²SCAN relaxation of the glass in our DFT code, 6 runs (105 atoms): 130 to 475 s each on 16 vCPUs (AMD EPYC, Intel Xeon).", "levels of the glass in our DFT code, once with HSE06 and twice with dielectric-dependent PBE0, 6 runs (105 atoms): 298 to 578 s each on 16 vCPUs (AMD EPYC, Intel Xeon).", "melt and quench of the insulator on the channel with PET-MAD, 10 runs (219 atoms): 497 to 1,605 s each on 16 vCPUs (AMD EPYC, Intel Xeon).", "r²SCAN relaxation of the stack in our DFT code, 10 runs (219 atoms): 129 to 416 s each on 16 vCPUs (AMD EPYC, Intel Xeon)."]}